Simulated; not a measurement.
{"formula": "V(CN2)F", "space_group": "Cmcm", "property": "Bader charges", "method": {"name": "r²SCAN+rVV10, with Bader's analysis of the density", "program": "our DFT code", "known_error": "In our tests on over 100 crystals, our DFT code's and VASP's mean charges of an element differed by 0.01 e in the median, and by about 0.3 e at most, in perchlorates, where our DFT code's match a calculation with all the electrons."}, "notes": ["A Bader charge is not an oxidation state: in a salt it's usually smaller, and in an alloy it also counts how the atoms share the space.", "Our own script averages the atoms' charges, and gives any maximum of the density on a bond between two like atoms of a non-metal or metalloid to those atoms.", "The remaining notes are on the crystal's structure and ground state.", "Without a U, the gap in r²SCAN+rVV10 of a compound with moments on an open d shell can be several times too narrow.", "r²SCAN+rVV10 can choose the wrong magnetic order, or give one to a crystal that really has none."], "structure": {"cell": {"a": 2.829, "b": 9.47, "c": 7.935}, "sites": [["V", "4c", 0, 0.3112, 0.25], ["C", "4a", 0, 0, 0], ["N", "8f", 0, 0.1067, 0.5856], ["F", "4c", 0, 0.6612, 0.25]], "relaxed_in": "r²SCAN+rVV10", "starting_structure": "a calculated one from the Alexandria database"}, "values": {"mean_charges_e": {"V": 1.91, "C": 1.88, "N": -1.53, "F": -0.74}, "mean_basin_volumes_Å3": {"V": 8.8, "C": 5.0, "N": 13.5, "F": 12.4}}, "ground_state": {"method": "r²SCAN+rVV10", "program": "our DFT code", "energy_above_hull_meV_per_atom": 245, "magnetic_order": "antiferromagnetic"}, "run_times": {"this_property": ["Our DFT code, r²SCAN+rVV10 single point with Bader charges (20 atoms, 180 k-points, spin-polarised): 23 s on 16 vCPUs (AMD EPYC)."]}}